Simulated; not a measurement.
{"formula": "MgTiCoRh", "space_group": "F-43m", "property": "relaxed structure and formation energy", "method": {"name": "r²SCAN", "program": "dft", "known_error": "On magnetic metals in our tests, it missed measured formation enthalpies by 0.08 eV per atom and volumes by 2% on average. Its competing phases and elements may have used any of our builds. Put on one zero, their energies agreed within 0.13 meV per atom in nine of ten, but about one magnetic run in fifty ended in another state."}, "notes": ["A learned potential took the relaxation's first steps, and DFT finished it. No distortion of lower symmetry was looked for, except any that an order of spins or orbitals brings, so the crystal may be unstable against one.", "The hull is built from a list of measured and predicted phases of these elements, in the same method. Most of those were relaxed by a learned potential and then loosely by DFT, which in a few left the potential's cell as it was.", "In our tests the cohesive energies of 22 transition metals missed by 0.4 eV per atom on average, and a compound carries its elements' errors in proportion.", "The states at the Fermi level are averaged over about 0.1 eV.", "Our list of phases has no other structure of this formula, so none was compared.", "r²SCAN puts the magnetic metals Cr, Fe and Co too low in energy beside many of their compounds, so one that has been made can seem unstable, most of all where that element is among its competing phases. In our tests, the formation energies of CoSb, Co₂P, Zr₂Co, HfCo₂, FeGe, FeSi and Cr₃Si lay about 0.1 to 0.2 eV per atom above measured ones, but those of Pt's alloys with Cr or Fe (CrPt₃, FePt, FePt₃ and Fe₃Pt) lay about as far below.", "r²SCAN can give a metal moments that are too large, or that the real one lacks, and can choose the wrong order."], "structure": {"cell": {"a": 6.053}, "sites": [["Mg", "4a", 0, 0, 0], ["Ti", "4b", 0.5, 0.5, 0.5], ["Co", "4c", 0.25, 0.25, 0.25], ["Rh", "4d", 0.75, 0.75, 0.75]], "relaxed_in": "r²SCAN", "before_relaxation": {"source": "a calculated one from the Alexandria database", "space_group": "F-43m", "cell": {"a": 6.073}, "sites": [["Mg", "4a", 0, 0, 0], ["Ti", "4b", 0.5, 0.5, 0.5], ["Co", "4c", 0.25, 0.25, 0.25], ["Rh", "4d", 0.75, 0.75, 0.75]]}}, "values": {"formation_energy_eV_per_atom": -0.456, "energy_above_hull_meV_per_atom": 74, "cohesive_energy_eV_per_atom": 4.6, "band_gap_eV": 0.0, "states_at_fermi_level_per_eV_per_atom": 0.35, "unenhanced_sommerfeld_coefficient_mJ_per_K2_per_mol_of_atoms": 0.81, "density_g_per_cm3": 7.01, "volume_Å3_per_atom": 13.86, "magnetic_order": "antiferromagnetic", "kind_of_order_is_decided_in_this_method": true, "net_moment_μB_per_formula_unit": 0.0, "dimensions_of_bonding": 3, "is_polar": false, "nearest_neighbours_Å": {"Mg–Co": 2.62, "Mg–Rh": 2.62, "Ti–Co": 2.62}, "neighbours": {"Mg": "4 Co at 2.62 Å, 4 Rh at 2.62 Å and 6 Ti at 3.03 Å", "Ti": "4 Co at 2.62 Å, 4 Rh at 2.62 Å and 6 Mg at 3.03 Å", "Co": "4 Ti at 2.62 Å, 4 Mg at 2.62 Å and 6 Rh at 3.03 Å", "Rh": "4 Mg at 2.62 Å, 4 Ti at 2.62 Å and 6 Co at 3.03 Å"}, "lowest_mixture_of_other_formulas": [{"formula": "MgTiRh2", "space_group": "P4/mmm", "share_of_atoms": 0.457, "formation_energy_eV_per_atom": -0.838, "structure_is_from": "OQMD"}, {"formula": "TiCo", "space_group": "Pm-3m", "share_of_atoms": 0.272, "formation_energy_eV_per_atom": -0.408, "structure_is_from": "the Materials Project"}, {"formula": "Mg44Rh7", "space_group": "F-43m", "share_of_atoms": 0.157, "formation_energy_eV_per_atom": -0.228, "structure_is_from": "the Materials Project"}, {"formula": "Co", "share_of_atoms": 0.114}], "energy_above_that_mixture_meV_per_atom": 74}, "notes_on_the_results": {"notes": ["The formation energy is relative to hcp Mg, ω-Ti (lower in r²SCAN than its usual form), ferromagnetic fcc Co (lower in r²SCAN than its usual form) and fcc Rh."]}, "run_times": {"relaxation_and_ground_state": ["The learned potential PET-OMat, first guess at the structure, which DFT may not use (4 atoms): 11 s on 4 vCPUs (AMD EPYC).", "r²SCAN single point (4 atoms, 6×6×6 k-mesh, spin-polarised): 9 s on 4 vCPUs (AMD EPYC).", "r²SCAN relaxation (4 atoms, 9×9×9 k-mesh, spin-polarised, 5 steps): 14 s on 4 vCPUs (AMD EPYC).", "r²SCAN relaxation, 2 runs (spin-polarised, 4 steps): 14 s (4 atoms, 16×16×16 k-mesh) and 61 s (16 atoms, 1,024 k-points) on 16 vCPUs (AMD EPYC).", "r²SCAN single point, 9 runs: from 5 s (4 atoms, 8×8×8 k-mesh, light settings) to 36 s (8 atoms, 768 k-points, spin-polarised) on 4 vCPUs (AMD EPYC), summing to 2.5 min.", "r²SCAN single point (16 atoms, 1,024 k-points, spin-polarised): 41 s on 16 vCPUs (AMD EPYC).", "r²SCAN single point with band energies (8 atoms, 768 k-points, bands at 193 k-points, spin-polarised): 21 s on 16 vCPUs (AMD EPYC).", "Together these used 49 vCPU-minutes."]}}